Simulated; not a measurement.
{"formula": "Ag2Bi2US6", "space_group": "C2/m", "property": "refractive index and optical absorption", "method": {"name": "r²SCAN+rVV10 by independent particles, moved to HSE06's gap, without excitons, local fields, phonons or spin–orbit coupling", "program": "dft", "known_error": "In our test on PbTe, whose gap spin–orbit coupling nearly closes, this method falsely made it a solar cell of 28% efficiency."}, "notes": ["In a magnet one shift for all transitions is crude, and those within an ion's own shell, which colour many such crystals, are missing. With Bi and uranium, spin–orbit coupling could lower the edge by anything from almost nothing to about 1.2 eV, and no value from this spectrum is corrected for that. If p, d or f levels of Bi and uranium form a band edge, spin–orbit coupling mixes them, which can brighten a weak or forbidden transition, though not one that parity forbids. r²SCAN+rVV10 misplaces the f levels of uranium, so the transitions from or to them are unreliable.", "Spin–orbit coupling, which is left out, splits a partly filled f shell, and may change the gap and this spectrum markedly.", "The onsets share the error of HSE06's gap. We have no test on such magnets, and in our tests on four magnetic dioxides of actinides HSE06 missed the measured gap by 0.3 eV on average.", "The remaining notes are on the crystal's structure and ground state.", "A partly filled 5f shell has several states in r²SCAN, and a calculation can end in one that is up to 0.1 eV per atom above the lowest, with another gap and another ranking of the magnetic orders.", "The ground state's moments on uranium are the spins alone, without the orbital moments that spin–orbit coupling brings. The real moments on uranium, and their order, may be quite different, or they may vanish.", "r²SCAN puts the filled 5f levels of uranium too high and the empty ones too low, so the real gap may be much wider than r²SCAN's.", "The ground state's two gaps alone don't show whether spin–orbit coupling has inverted the bands.", "With spin–orbit coupling a gap in r²SCAN+rVV10 is usually too narrow, unless the bands are inverted, so it needn't be nearer the real one than the gap without.", "r²SCAN+rVV10 can choose the wrong magnetic order, or give one to a crystal that really has none."], "caution": "Some of these results are doubtful; see the notes after them.", "structure": {"cell": {"a": 7.07, "b": 12.059, "c": 6.471, "beta": 110.15}, "sites": [["Ag", "4g", 0, 0.1611, 0], ["Bi", "4h", 0, 0.331, 0.5], ["U", "2c", 0, 0, 0.5], ["S", "4i", 0.2377, 0, 0.2526], ["S", "8j", 0.2423, 0.1652, 0.7508]], "relaxed_in": "r²SCAN+rVV10", "starting_structure": "a calculated one from the Alexandria database"}, "values": {"refractive_index_at_long_wavelengths": 3.09, "electronic_permittivity": 9.54, "refractive_index_at_589_nm": 3.47, "refractive_index_at_589_nm_by_polarisation": {"at 36° from c": 3.08, "along b": 3.46, "at 15° from a": 3.82}, "birefringence_at_long_wavelengths": 0.44, "birefringence_at_589_nm": 0.741, "abbe_number": null, "onset_of_direct_absorption_at_1_per_μm_eV": 1.89, "onset_above_band_gap_eV": 0.11, "onset_of_direct_absorption_at_10_per_μm_eV": 2.56, "direct_absorption_at_589_nm_per_μm": 0.13, "efficiency_of_an_ideal_solar_cell_0.5_μm_thick_by_direct_absorption_percent": 19.7}, "ground_state": {"method": "r²SCAN+rVV10", "program": "dft", "energy_above_hull_meV_per_atom": 30, "magnetic_order": "antiferromagnetic"}, "notes_on_the_results": {"notes": ["Spin–orbit coupling takes much of r²SCAN+rVV10's gap, so this spectrum, which lacks it, may be far from the real one.", "Every transition is moved up by 0.85 eV, which makes the least direct gap 1.78 eV, as in HSE06. That is also its band gap.", "The transition across r²SCAN+rVV10's least direct gap is forbidden or nearly so: its Kane energy 2|p|²/m is under 0.01 eV. The first transition at that point whose mean Kane energy is 1 eV or more lies 1.56 eV higher.", "The polarisations' onsets lie close together: their spread, from where one reaches 1 per μm to where all do, is 0.08 eV.", "Up to 9 eV, the mean ε₂, smoothed by 0.1 eV, has peaks of 0.44 at 2.0 eV and 16 at 4.5 eV.", "Light of 589 nm lies above the direct gap, so the index there is the real part of a complex one, which we haven't tested and which can change fast with the wavelength. The mean index rises by 0.4272 from 656 to 486 nm, for an Abbe number of 5.8, which doesn't count, since the crystal absorbs at or near those wavelengths.", "Sunlight (AM1.5G) offers 20.3 mA/cm² above the band gap of 1.78 eV, of which a film 500 nm thick on a mirror, with no reflection at its front, absorbs 14.5. With only the radiative loss of a perfect absorber with that gap, a film's efficiency would be 19.7%.", "The remaining notes are on the crystal's structure and ground state.", "The crystal's relaxation moved far from the starting structure."]}, "run_times": {"this_property": ["HSE06 single point with band energies, 2 runs (22 atoms, 18 k-points, bands at 8 k-points, spin-polarised): 14 to 22 min each on 32 vCPUs (AMD EPYC).", "PBEsol+U single point, 2 runs (22 atoms, 6 k-points, spin-polarised): 34 s to 3.5 min each on 4 vCPUs (Intel Xeon).", "PBEsol+U search for the lowest filling of the orbitals (22 atoms, 6 k-points, spin-polarised, light settings): 5.0 min on 4 vCPUs (Intel Xeon).", "r²SCAN+rVV10 single point with independent-particle optics, 2 runs (22 atoms, 90 k-points, spin-polarised): 2.3 min (1 k-point for the optics, 57 empty bands) and 13 min (120 empty bands, k·p interpolation between the k-points) on 16 vCPUs.", "Together these used 24 vCPU-hours."]}}